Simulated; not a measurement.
{"formula": "Ba2AgAu3Sn4", "space_group": "P-4m2", "property": "relaxed structure and formation energy", "method": {"name": "r²SCAN", "program": "dft", "known_error": "On alloys and other crystals with few anions or none in our tests, it missed measured formation enthalpies by 0.05 eV per atom and volumes by 1.5% on average. Its competing phases and elements may have used any of our builds. Put on one zero, their energies agreed within 0.13 meV per atom in nine of ten, but about one magnetic run in fifty ended in another state."}, "notes": ["A learned potential took the relaxation's first steps, and DFT finished it. No distortion of lower symmetry was looked for, except any that an order of spins or orbitals brings, so the crystal may be unstable against one.", "The values with spin–orbit coupling rest on a further run, with no atom moved. All the others leave it out.", "The hull is built from a list of measured and predicted phases of these elements, in the same method. Most of those were relaxed by a learned potential and then loosely by DFT, which in a few left the potential's cell as it was.", "In our tests the cohesive energies of 22 transition metals missed by 0.4 eV per atom on average, and a compound carries its elements' errors in proportion.", "The states at the Fermi level are averaged over about 0.1 eV.", "A label such as Au1 counts that element's sites, in the structure's order.", "The formation energy is relative to bcc Ba, fcc Ag, fcc Au and grey Sn.", "Our list of phases has no other structure of this formula, so none was compared.", "r²SCAN puts grey tin, the reference for Sn, about 0.1 eV per atom too far below white tin, the metal (against the real difference in Mehl et al., arXiv:2010.07168). So a metal's formation energy can be about 0.1 eV too high for each Sn atom, as our fit to measured intermetallics also finds, with a wide scatter. That changes its energy above the hull only where elemental Sn is a competing phase."], "values": {"formation_energy_eV_per_atom": -0.592, "energy_above_hull_meV_per_atom": 0, "cohesive_energy_eV_per_atom": 3.62, "band_gap_eV": 0.0, "states_at_fermi_level_per_eV_per_atom": 0.41, "unenhanced_sommerfeld_coefficient_mJ_per_K2_per_mol_of_atoms": 0.96, "density_g_per_cm3": 9.12, "volume_Å3_per_atom": 26.36, "magnetic_order": "none", "formation_energy_with_spin_orbit_eV_per_atom": -0.6, "band_gap_with_spin_orbit_eV": 0.0, "states_at_fermi_level_with_spin_orbit_per_eV_per_atom": 0.41, "dimensions_of_bonding": 3, "is_polar": false, "nearest_neighbours_Å": {"Au–Sn": 2.76, "Ag–Sn": 2.81, "Ba–Sn": 3.66}, "neighbours": {"Ba": "8 Sn (4 at 3.66 and 4 at 3.77 Å), 2 Ag at 3.67 Å and 6 Au (2 at 3.67 and 4 at 3.70 Å) [1 more Sn at 4.20 Å]", "Ag": "4 Sn at 2.81 Å, 4 Au at 3.41 Å and 4 Ba at 3.67 Å", "Au1": "4 Sn at 2.81 Å, 4 Ag at 3.41 Å and 4 Ba at 3.67 Å", "Au2": "5 Sn (1 at 2.76 and 4 at 2.83 Å) and 4 Ba at 3.70 Å", "Sn1 and Sn2": "4 Au at 2.83 Å, 4 Sn at 3.41 Å and 4 Ba at 3.77 Å [distorted cuboctahedron]", "Sn3": "3 Au (1 at 2.76 and 2 at 2.81 Å), 2 Ag at 2.81 Å and 4 Ba at 3.66 Å [1 more Ba at 4.20 Å]"}, "lowest_mixture_of_other_formulas": [{"formula": "BaAu2Sn2", "space_group": "P4/nmm", "share_of_atoms": 0.5, "formation_energy_eV_per_atom": -0.641}, {"formula": "BaAuSn2", "space_group": "Cmcm", "share_of_atoms": 0.4, "formation_energy_eV_per_atom": -0.675, "structure_is_by_analogy": true}, {"formula": "Ag", "share_of_atoms": 0.1}], "energy_above_that_mixture_meV_per_atom": -1}, "structure": {"cell": {"a": 4.823, "c": 11.333}, "sites": [["Ba", "2g", 0, 0.5, 0.2441], ["Ag", "1a", 0, 0, 0], ["Au", "1b", 0.5, 0.5, 0], ["Au", "2g", 0, 0.5, 0.6303], ["Sn", "1c", 0.5, 0.5, 0.5], ["Sn", "1d", 0, 0, 0.5], ["Sn", "2g", 0, 0.5, 0.8736]], "relaxed_in": "r²SCAN", "before_relaxation": {"source": "a calculated one from the Alexandria database", "space_group": "P-4m2", "cell": {"a": 4.851, "c": 11.521}, "sites": [["Ba", "2g", 0, 0.5, 0.2433], ["Ag", "1a", 0, 0, 0], ["Au", "1b", 0.5, 0.5, 0], ["Au", "2g", 0, 0.5, 0.6326], ["Sn", "1c", 0.5, 0.5, 0.5], ["Sn", "1d", 0, 0, 0.5], ["Sn", "2g", 0, 0.5, 0.8735]]}}, "notes_on_the_results": {"notes": ["The relaxed crystal is itself among the listed phases, one from Alexandria.", "No lower state came from starting with parallel spins."]}, "run_times": {"relaxation_and_ground_state": ["The learned potential PET-MAD, first guess at the structure, which DFT may not use (10 atoms): 12 s on 4 vCPUs (AMD EPYC).", "r²SCAN single point, 5 runs (10 atoms): from 15 s (32 k-points, spin-polarised) to 26 s (300 k-points) on 4 vCPUs (AMD EPYC), summing to 1.7 min.", "r²SCAN relaxation (10 atoms, 144 k-points, 4 steps): 11 s on 16 vCPUs (AMD EPYC).", "r²SCAN single point with band energies (10 atoms, 192 k-points, bands at 104 k-points): 16 s on 16 vCPUs (AMD EPYC).", "r²SCAN single point with density of states (10 atoms, 72 k-points, 576-point k-mesh for the density of states): 32 s on 4 vCPUs (AMD EPYC).", "r²SCAN+SOC single point with density of states (10 atoms, 72 k-points, 576-point k-mesh for the density of states): 36 s on 16 vCPUs (AMD EPYC).", "Together these used 26 vCPU-minutes."]}}